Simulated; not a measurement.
{"formula": "SrYIr4", "space_group": "F-43m", "property": "relaxed structure and formation energy", "method": {"name": "r²SCAN", "program": "dft", "known_error": "On alloys and other crystals with few anions or none in our tests, it missed measured formation enthalpies by 0.05 eV per atom and volumes by 1.5% on average. Its competing phases and elements may have used any of our builds. Put on one zero, their energies agreed within 0.13 meV per atom in nine of ten, but about one magnetic run in fifty ended in another state."}, "notes": ["A learned potential took the relaxation's first steps, and DFT finished it. No distortion of lower symmetry was looked for, except any that an order of spins or orbitals brings, so the crystal may be unstable against one.", "The values with spin–orbit coupling rest on a further run, with no atom moved. All the others leave it out.", "The hull is built from a list of measured and predicted phases of these elements, in the same method. Most of those were relaxed by a learned potential and then loosely by DFT, which in a few left the potential's cell as it was.", "In our tests the cohesive energies of 22 transition metals missed by 0.4 eV per atom on average, and a compound carries its elements' errors in proportion.", "The states at the Fermi level are averaged over about 0.1 eV.", "The formation energy is relative to fcc Sr (ferromagnetic in r²SCAN, unlike the real metal; the moments lower that metal by about 8 meV per Sr atom), hcp Y (ferromagnetic in r²SCAN, unlike the real metal; the moments lower that metal by about 40 meV per Y atom) and fcc Ir.", "Our list of phases has no other structure of this formula, so none was compared."], "values": {"formation_energy_eV_per_atom": -0.586, "energy_above_hull_meV_per_atom": 40, "cohesive_energy_eV_per_atom": 6.32, "band_gap_eV": 0.0, "states_at_fermi_level_per_eV_per_atom": 0.96, "unenhanced_sommerfeld_coefficient_mJ_per_K2_per_mol_of_atoms": 2.26, "density_g_per_cm3": 14.23, "volume_Å3_per_atom": 18.38, "magnetic_order": "none", "formation_energy_with_spin_orbit_eV_per_atom": -0.589, "band_gap_with_spin_orbit_eV": 0.0, "states_at_fermi_level_with_spin_orbit_per_eV_per_atom": 0.93, "dimensions_of_bonding": 3, "is_polar": false, "nearest_neighbours_Å": {"Ir–Ir": 2.69, "Sr–Ir": 3.16, "Y–Ir": 3.16}, "neighbours": {"Sr": "12 Ir at 3.16 Å and 4 Y at 3.30 Å", "Y": "12 Ir at 3.16 Å and 4 Sr at 3.30 Å", "Ir": "6 Ir at 2.69 Å, 3 Y at 3.16 Å and 3 Sr at 3.16 Å [icosahedron]"}, "lowest_mixture_of_other_formulas": [{"formula": "SrIr2", "space_group": "P4_132", "share_of_atoms": 0.5, "formation_energy_eV_per_atom": -0.379, "structure_is_from": "our own calculations"}, {"formula": "YIr2", "space_group": "Fd-3m", "share_of_atoms": 0.5, "formation_energy_eV_per_atom": -0.872, "structure_is_from": "the Materials Project"}], "energy_above_that_mixture_meV_per_atom": 40}, "structure": {"cell": {"a": 7.613}, "sites": [["Sr", "4a", 0, 0, 0], ["Y", "4c", 0.25, 0.25, 0.25], ["Ir", "16e", 0.6249, 0.6249, 0.6249]], "relaxed_in": "r²SCAN", "before_relaxation": {"source": "a calculated one from the Alexandria database", "space_group": "F-43m", "cell": {"a": 7.664}, "sites": [["Sr", "4a", 0, 0, 0], ["Y", "4c", 0.25, 0.25, 0.25], ["Ir", "16e", 0.6249, 0.6249, 0.6249]]}}, "notes_on_the_results": {"notes": ["No lower state came from starting with parallel or opposed spins. The first, coarse run had moments, which died in the relaxation."]}, "run_times": {"relaxation_and_ground_state": ["The learned potential PET-MAD, first guess at the structure, which DFT may not use (6 atoms): 11 s on 4 vCPUs (Intel Xeon).", "r²SCAN single point, 14 runs: from 5 s (6 atoms, 8×8×8 k-mesh, light settings) to 33 s (12 atoms, 216 k-points, spin-polarised, light settings) on 4 vCPUs (AMD EPYC), summing to 3.3 min.", "r²SCAN single point, 4 runs (12 atoms, spin-polarised, light settings): from 13 s (216 k-points) to 28 s (256 k-points) on 16 vCPUs (AMD EPYC), summing to 70 s.", "r²SCAN relaxation, 2 runs (6 atoms, 7×7×7 k-mesh, spin-polarised, 4 steps): 20 to 21 s each on 4 vCPUs (AMD EPYC).", "r²SCAN single point with band energies (6 atoms, 432 k-points, bands at 72 k-points): 11 s on 4 vCPUs (AMD EPYC).", "r²SCAN single point with density of states (6 atoms, 6×6×6 k-mesh, 12×12×12 k-mesh for the density of states): 12 s on 4 vCPUs (AMD EPYC).", "r²SCAN+SOC single point with density of states (6 atoms, 6×6×6 k-mesh, 12×12×12 k-mesh for the density of states): 14 s on 16 vCPUs (AMD EPYC).", "Together these used 40 vCPU-minutes."]}}